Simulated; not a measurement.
{"formula": "ScIr", "space_group": "Pm-3m", "property": "relaxed structure and ground state", "method": {"name": "r²SCAN+D4", "program": "dft", "in_general": "The crystal is relaxed with density functional theory in a plane-wave PAW code, using r²SCAN+D4, with spin. That is r²SCAN, a meta-GGA functional, with the D4 correction for dispersion forces. DFT starts from a learned potential's guess (PET-MAD or PET-OMat) where that lies near the starting structure, and from the starting structure too where the guess goes far. A few collinear magnetic orders are tried wherever a moment survives, and the relaxation keeps the starting symmetry unless such an order lowers it. All this is at 0 K, for perfectly ordered crystals, without zero-point energy, spin–orbit coupling or a Hubbard U. D4 adds an attraction between pairs of atoms, whose strength goes by their elements, their numbers of neighbours and their estimated charges, and a term for triples. For many elements the pairs' strength can change abruptly with the number of neighbours, which put steps of up to 40 meV per atom in the energies of their measured crystals as we scaled the cells. Such steps turned up with Be, Na, Mg, K, Ca, Cr, Mn, Fe, Co, Ni, Rb, Sr, Tc, Ru, Pd, In, Sn, Cs, Ba, Eu, Re, Os, Tl and Pb, though seldom with some of them. Smaller ones, of up to about 7 meV per atom, also turned up with some of the other elements, most often Mo and W."}, "structure": {"cell": {"a": 3.201}, "sites": [["Sc", "1a", 0, 0, 0], ["Ir", "1b", 0.5, 0.5, 0.5]], "relaxed_in": "r²SCAN+D4", "starting_structure": "a measured one from the Crystallography Open Database", "before_relaxation": {"space_group": "Pm-3m", "cell": {"a": 3.206}, "sites": [["Sc", "1a", 0, 0, 0], ["Ir", "1b", 0.5, 0.5, 0.5]]}}, "values": {"volume_Å3_per_atom": 16.39, "density_g_per_cm3": 12.01, "formation_energy_eV_per_atom": -1.139, "band_gap_eV": 0.0, "magnetic_order": "none"}, "measured": ["Measured at an unlisted temperature: a = 3.206 Å (Transactions of the Metallurgical Society of AIME 224, 1082, 1962; COD 1537629). The relaxed volume is 0.5% smaller."], "notes_on_the_results": {"notes": ["Relaxed ScIr: space group Pm-3m, 2 atoms in the primitive cell, 16.39 Å³ per atom, 12.01 g/cm³", "Neighbours: Sc has 8 Ir at 2.77 Å and 6 Sc at 3.20 Å. Ir has 8 Sc at 2.77 Å and 6 Ir at 3.20 Å.", "Formation energy: −1.139 eV per atom, from hcp Sc (space group P6_3/mmc, ferromagnetic in r²SCAN+D4, unlike the real metal; the moments lower it by about 40 meV per atom) and fcc Ir (space group Fm-3m).", "Magnetism: no moments. No lower state came from starting with parallel spins.", "Band gap (r²SCAN+D4): none, as the valence and conduction bands overlap, by at least 0.63 eV. The density of states at the Fermi level, averaged over about 0.1 eV, is 0.18 per eV per atom."]}, "run_times": {"this_calculation": ["r²SCAN+D4 single point, 4 runs (2 atoms): from 2 s (13×13×13 k-mesh, light settings) to 7 s (13×13×13 k-mesh, spin-polarised, light settings) on 4 vCPUs, summing to 16 s.", "r²SCAN+D4 relaxation, 2 runs (2 atoms): 8 s (6,912 k-points, 2 steps) and 11 s (2,916 k-points, 5 steps) on 4 vCPUs (AMD EPYC).", "r²SCAN+D4 single point with band energies, 4 runs (2 atoms, 1,372 k-points): from 2 s (bands at 12 k-points) to 5 s (bands at 739 k-points) on 4 vCPUs, summing to 12 s.", "Together these used 3.1 vCPU-minutes."]}}